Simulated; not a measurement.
{"formula": "Al4SnSe7", "space_group": "Pmn2_1", "property": "relaxed structure and formation energy", "method": {"name": "r²SCAN+rVV10", "program": "dft"}, "notes": ["A learned potential took the relaxation's first steps, and DFT finished it. No distortion of lower symmetry was looked for, except any that an order of spins or orbitals brings, so the crystal may be unstable against one.", "The values with spin–orbit coupling rest on a further run, with no atom moved. All the others leave it out.", "The hull is built from a list of measured and predicted phases of these elements, in the same method. Most of those were relaxed by a learned potential and then loosely by DFT, which in a few left the potential's cell as it was.", "A label such as Al1 counts that element's sites, in the structure's order.", "The formation energy is relative to fcc Al, grey Sn and trigonal Se.", "The gap in r²SCAN+rVV10 is typically 20 to 30% too narrow, by our tests."], "structure": {"cell": {"a": 15.427, "b": 6.623, "c": 6.251}, "sites": [["Al", "4b", 0.1236, 0.1591, 0], ["Al", "4b", 0.2464, 0.6798, 0.0075], ["Sn", "2a", 0, 0.4758, 0.5405], ["Se", "2a", 0, 0.3591, 0.1001], ["Se", "4b", 0.1187, 0.1688, 0.6123], ["Se", "4b", 0.1191, 0.8287, 0.1267], ["Se", "4b", 0.2452, 0.6709, 0.6176]], "relaxed_in": "r²SCAN+rVV10", "before_relaxation": {"source": "a calculated one from the Alexandria database", "space_group": "Pmn2_1", "cell": {"a": 15.68, "b": 6.771, "c": 6.347}, "sites": [["Al", "4b", 0.1243, 0.1601, 0], ["Al", "4b", 0.2461, 0.6802, 0.0089], ["Sn", "2a", 0, 0.4641, 0.5382], ["Se", "2a", 0, 0.3555, 0.0968], ["Se", "4b", 0.1204, 0.1673, 0.6139], ["Se", "4b", 0.1203, 0.8329, 0.1256], ["Se", "4b", 0.2467, 0.6666, 0.6199]]}}, "values": {"formation_energy_eV_per_atom": -0.898, "energy_above_hull_meV_per_atom": 19, "cohesive_energy_eV_per_atom": 4.01, "band_gap_eV": 2.58, "gap_is_direct": false, "least_direct_gap_eV": 2.66, "density_g_per_cm3": 4.05, "volume_Å3_per_atom": 26.61, "magnetic_order": "none", "formation_energy_with_spin_orbit_eV_per_atom": -0.894, "band_gap_with_spin_orbit_eV": 2.51, "least_direct_gap_with_spin_orbit_eV": 2.6, "dimensions_of_bonding": 3, "is_polar": true, "nearest_neighbours_Å": {"Al–Se": 2.32, "Sn–Se": 2.77}, "neighbours": {"Al1 and Al2": "4 Se at 2.32 to 2.44 Å [AlSe₄ tetrahedron, angles 103 to 118°]", "Sn": "3 Se (2 at 2.77 and 1 at 2.86 Å) [SnSe₃ trigonal pyramid]", "Se1 and Se2": "2 Al at 2.40 to 2.43 Å (105° apart) and 1 Sn at 2.77 to 2.86 Å", "Se3": "2 Al at 2.32 and 2.33 Å (105° apart)", "Se4": "3 Al (2 at 2.43 and 1 at 2.44 Å)"}, "shortest_distances_of_other_pairs_Å": {"Al–Al": 3.7}, "lowest_mixture_of_other_formulas": [{"formula": "Al2Se3", "space_group": "Pnma", "share_of_atoms": 0.833, "formation_energy_eV_per_atom": -0.996, "structure_is_by_analogy": true}, {"formula": "SnSe", "space_group": "Pnma", "share_of_atoms": 0.167, "formation_energy_eV_per_atom": -0.478, "structure_is_from": "the Materials Project"}], "energy_above_that_mixture_meV_per_atom": 12}, "notes_on_the_results": {"notes": ["Through its 4 Se, Al1 shares corners with 5 Al (Al–Se–Al 105 to 108°) and 2 Sn. Through its 4 Se, Al2 shares corners with 6 Al (Al–Se–Al 105 to 108°) and 1 Sn. Through its 3 Se, Sn shares corners with 6 Al.", "The crystal lies 19 meV per atom above another structure of this formula, one built by analogy with a form of Ga₄SnSe₇, in space group Pc. That structure has a formation energy of −0.917 eV per atom and 26.4 Å³ per atom, and is listed with 24 atoms in its primitive cell. On its own mesh of k-points, that structure's gap is 2.8 eV in r²SCAN+rVV10.", "The Al₂Se₃ in the mixture lies 5 meV per atom below a measured form, which is in space group Cc (COD 2310488).", "No moments survive from a start with parallel spins.", "The band gap is indirect, from the zone-boundary point k = (0, 0.5, 0) to the zone-boundary point k = (0, 0.5, 0.5). The least direct gap lies at a point near k = (0, 0, 0.32). Here k is in the reciprocal axes of the conventional cell."], "on_the_method": {"known_error": "On compounds with a large volume per atom in our tests, it missed measured formation enthalpies by 0.06 eV per atom and volumes by 1.7% on average. Its competing phases and elements may have used any of our builds. Put on one zero, their energies agreed within 0.13 meV per atom in nine of ten, but about one magnetic run in fifty ended in another state."}}, "run_times": {"relaxation_and_ground_state": ["The learned potential PET-MAD, first guess at the structure, which DFT may not use (24 atoms): 9 s on 4 vCPUs (AMD EPYC).", "r²SCAN+rVV10 single point, 2 runs (24 atoms): 16 s (60 k-points) and 20 s (18 k-points, spin-polarised) on 16 vCPUs (AMD EPYC).", "r²SCAN+rVV10 single point (24 atoms, 12 k-points): 21 s on 4 vCPUs (AMD EPYC).", "r²SCAN+rVV10 relaxation (24 atoms, 18 k-points, 6 steps): 20 s on 16 vCPUs (AMD EPYC).", "r²SCAN+rVV10 single point with band energies, 3 runs (24 atoms, 18 k-points): from 12 s (bands at 7 k-points) to 24 s (bands at 32 k-points) on 16 vCPUs (AMD EPYC), summing to 58 s.", "r²SCAN+rVV10+SOC single point with band energies (24 atoms, 12 k-points, bands at 13 k-points): 40 s on 16 vCPUs (AMD EPYC).", "Together these used 43 vCPU-minutes."]}}